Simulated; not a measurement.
{"formula": "MnTa2(P2O7)3", "space_group": "P2_1/c", "property": "electric field gradients and quadrupole couplings", "method": {"name": "r²SCAN+U (U = 1.7 eV on Mn)", "program": "dft", "known_error": "In our tests on 74 crystals, none a known magnet or with a U, 83 quadrupole couplings lay typically 10% from the measured ones, but small ones can be far off, and in four salts with nearly degenerate d orbitals Fe's Mössbauer splittings were mostly 1.6 to 3 times too large."}, "notes": ["The gradients are for atoms at rest. Vzz is the tensor's principal value of largest size. A coupling is the size of eQVzz/h, for the isotope's tabulated quadrupole moment Q (Stone, IAEA, INDC(NDS)-0833, 2021). A site's number counts its element's sites in the structure's order.", "Spin–orbit coupling is left out, which can move the gradients at and beside Ta. In our tests it moved some heavy elements' by next to nothing, and Bi's in Bi₂Se₃ by over half.", "The gradients are those of the magnetic state, whose order, uneven filling of the orbitals or slight distortion can give a site a gradient or an asymmetry that the structure's symmetry forbids. Where it makes a site's atoms differ, the largest is given. An NQR line leaves out the hyperfine field of that order, which would split it.", "The remaining notes are on the crystal's structure and ground state.", "In our tests on oxides of divalent Mn or Ni, the gap in r²SCAN with a U was mostly too narrow, by up to 1.8 eV.", "With spin–orbit coupling a gap in r²SCAN+U is usually too narrow, so it needn't be nearer the real one than the gap without.", "r²SCAN+U can choose the wrong magnetic order, or give one to a crystal that really has none."], "caution": "Some of these results are doubtful; see the notes after them.", "structure": {"cell": {"a": 6.611, "b": 7.967, "c": 16.792, "beta": 112.7}, "sites": [["Mn", "2a", 0, 0, 0], ["Ta", "4e", 0.2961, 0.0217, 0.3335], ["P", "4e", 0.1835, 0.6023, 0.3372], ["P", "4e", 0.2081, 0.111, 0.5175], ["P", "4e", 0.4546, 0.6103, 0.6696], ["O", "2c", 0, 0, 0.5], ["O", "4e", 0.0025, 0.5732, 0.2465], ["O", "4e", 0.1515, 0.5036, 0.4054], ["O", "4e", 0.1814, 0.2224, 0.0499], ["O", "4e", 0.2078, 0.7067, 0.8533], ["O", "4e", 0.2321, 0.1096, 0.4296], ["O", "4e", 0.2778, 0.636, 0.5844], ["O", "4e", 0.3736, 0.5799, 0.7428], ["O", "4e", 0.3805, 0.2428, 0.304], ["O", "4e", 0.4016, 0.0128, 0.5827], ["O", "4e", 0.4037, 0.5543, 0.3251]], "relaxed_in": "r²SCAN+U (U = 1.7 eV on Mn)", "starting_structure": "a calculated one from the Materials Project"}, "values": {"sites": {"Mn": {"Vzz_1e21_V_per_m2": 1.95, "asymmetry": 0.73, "Vzz_axis": "at 80° to its shortest bond (to O)", "isotope": "55Mn", "quadrupole_coupling_size_MHz": 15.6, "highest_NQR_line_MHz": 4.32}, "Ta": {"Vzz_1e21_V_per_m2": -4.73, "asymmetry": 0.86, "isotope": "181Ta", "quadrupole_coupling_size_MHz": 362, "highest_NQR_line_MHz": 71.4}, "P1": {"Vzz_1e21_V_per_m2": -5.51, "asymmetry": 0.61}, "P2": {"Vzz_1e21_V_per_m2": -5.89, "asymmetry": 0.7}, "P3": {"Vzz_1e21_V_per_m2": -5.37, "asymmetry": 0.7}, "O1": {"Vzz_1e21_V_per_m2": 16.0, "asymmetry": 0.06, "isotope": "17O", "quadrupole_coupling_size_MHz": 9.92, "highest_NQR_line_MHz": 2.98}, "O2": {"Vzz_1e21_V_per_m2": 9.93, "asymmetry": 0.06, "isotope": "17O", "quadrupole_coupling_size_MHz": 6.15, "highest_NQR_line_MHz": 1.84}, "O3": {"Vzz_1e21_V_per_m2": 8.38, "asymmetry": 0.19, "isotope": "17O", "quadrupole_coupling_size_MHz": 5.19, "highest_NQR_line_MHz": 1.55}, "O4": {"Vzz_1e21_V_per_m2": 8.48, "asymmetry": 0.09, "isotope": "17O", "quadrupole_coupling_size_MHz": 5.25, "highest_NQR_line_MHz": 1.57}, "O5": {"Vzz_1e21_V_per_m2": 10.2, "asymmetry": 0.06, "isotope": "17O", "quadrupole_coupling_size_MHz": 6.33, "highest_NQR_line_MHz": 1.9}, "O6": {"Vzz_1e21_V_per_m2": 10.1, "asymmetry": 0.09, "isotope": "17O", "quadrupole_coupling_size_MHz": 6.24, "highest_NQR_line_MHz": 1.87}, "O7": {"Vzz_1e21_V_per_m2": 8.36, "asymmetry": 0.07, "isotope": "17O", "quadrupole_coupling_size_MHz": 5.18, "highest_NQR_line_MHz": 1.55}, "O8": {"Vzz_1e21_V_per_m2": 10.3, "asymmetry": 0.06, "isotope": "17O", "quadrupole_coupling_size_MHz": 6.37, "highest_NQR_line_MHz": 1.91}, "O9": {"Vzz_1e21_V_per_m2": 9.87, "asymmetry": 0.07, "isotope": "17O", "quadrupole_coupling_size_MHz": 6.11, "highest_NQR_line_MHz": 1.83}, "O10": {"Vzz_1e21_V_per_m2": 10.3, "asymmetry": 0.17, "isotope": "17O", "quadrupole_coupling_size_MHz": 6.37, "highest_NQR_line_MHz": 1.9}, "O11": {"Vzz_1e21_V_per_m2": 14.2, "asymmetry": 0.34, "isotope": "17O", "quadrupole_coupling_size_MHz": 8.8, "highest_NQR_line_MHz": 2.58}}}, "ground_state": {"method": "r²SCAN+U", "program": "dft", "energy_above_hull_meV_per_atom": 0, "magnetic_order": "ferromagnetic", "kind_of_order_is_decided_in_this_method": false}, "notes_on_the_results": {"notes": ["By Löwdin's projections, Mn's d orbitals hold 5.18 electrons, and dxy + dx²−y² − (dxz + dyz)/2 − dz² is +0.01, with z along the axis of Vzz. These counts move charge from anions to cations, so they compare only between sites with like neighbours, and to about 0.03 electron. A positive imbalance makes Vzz more positive, but uneven p orbitals, which aren't counted, often outweigh it.", "Where the asymmetry is near 1, Vzz's sign and axis say little.", "The remaining notes are on the crystal's structure and ground state.", "The magnetic order is undecided, since the lowest states are too close to rank with confidence.", "The ground state's band edges weren't searched for again with spin–orbit coupling, so its gap with that may be too wide."]}, "run_times": {"this_property": ["r²SCAN+U single point with electric field gradients (60 atoms, 48 k-points, spin-polarised): 83 s on 16 vCPUs (AMD EPYC).", "r²SCAN+U single point (60 atoms, 48 k-points, spin-polarised): 2.0 min on 16 vCPUs (AMD EPYC).", "Together these used 55 vCPU-minutes."]}}